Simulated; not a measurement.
{"material": "P4/nmm ZrS(001) on Pm-3m TiRe(100)", "family": "joints between two conductors", "design": {"substrate": "TiRe", "film": "ZrS", "fit": 1}, "method": "One abrupt interface between two stoichiometric slabs in vacuum, at 0 K, with the film strained to the substrate. Indices are on the axes of each space group's standard setting. Each crystal was relaxed beforehand in r²SCAN+rVV10 in VASP. The learned potential PET-MAD ranked its faces and endings, and with D3 chose the arrangement, and but for magnetic metals and some other magnets set the film's thinning and inner displacements and each slab's far face, which DFT holds as they are. r²SCAN+rVV10 in our DFT code (PAW, 480 eV, dipole correction) relaxed up to 6 Å on each side of the interface, and the same atoms of each slab alone, for up to three pairs of endings. The values are those of the pair with the highest work of separation less the cost of its two cuts, which is the potential's less what the bare slabs gain in DFT.", "check_against_measurements": {"summary": "The works were compared with published values for 30 pairs. The 6 pairs of solid elements, whose values rest on estimated surface energies, were 0.27 J/m² off (root mean square), but the 24 of a metal on a carbide, nitride or boride, mostly measured as liquid drops and then raised by 28% (the median by which the solid metals' calculated surface energies exceed their liquids' measured surface tensions), were 1.3 J/m² too high on average, and their differences hardly beat predicting none (1.15 against 1.26 J/m²). The work functions of 41 faces, nearly all of elements, were 0.31 eV off, and 0.11 eV too low on average. Works between other compounds, and the distance, are unchecked. About a fifth of the library was added after this comparison: most of its magnets, ordered alloys and semimetals, every crystal of over 24 atoms, and those with Pr, Nd or a noble gas.", "properties": {"work of separation": {"bar": "missed, with an error in a change of 1.18 J/m², against a bar of 0.45 and 1.44 for predicting no change", "least_change_taken_as_resolved": "1.45 J/m²"}, "contact potential": {"bar": "missed, with an error in a change of 0.41 eV, against a bar of 0.30 and 0.82 for predicting no change", "least_change_taken_as_resolved": "0.45 eV"}}}, "warnings": ["Nothing tests how far the two crystals would react in time, or whether this interface could be grown. Other faces, endings or oxygen contents can give very different values."], "substrate": {"formula": "TiRe", "space_group": "Pm-3m", "lattice_lengths_A": [3.097, 3.097, 3.097], "face": "(100)", "cells_in_the_ending": 1, "outer_planes_before_relaxing": "Re, Ti at 1.5 Å", "on_the_relaxed_bare_face": "each element's outermost atom lies at a depth of 0.0 Å for Re and 1.5 Å for Ti", "bare_work_function_eV": 4.74}, "film": {"formula": "ZrS", "space_group": "P4/nmm", "lattice_lengths_A": [3.592, 3.592, 5.526], "face": "(001)", "cells_in_the_ending": 1, "outer_planes_before_relaxing": "S, Zr at 0.6 Å, Zr at 2.7 Å", "on_the_relaxed_bare_face": "each element's outermost atom lies at a depth of 0.0 Å for S and 0.9 Å for Zr", "note": "The lattice lengths are the unstrained crystal's, and the bare levels the strained film's.", "bare_work_function_eV": 3.6}, "fit": "4 cells of ZrS(001) on 5 of TiRe(100), with [010] along [012], in 48.0 Å² and 88 atoms; the film is strained by −3.6% and −3.6% in the plane and +4.9% along its normal", "values": {"work_of_separation_J_per_m2": 2.71, "shortest_distance_across_A": 2.26, "contact_potential_eV": -1.14}, "standard_errors": {}, "definitions": {"work_of_separation_J_per_m2": "The energy to part the interface into two relaxed slabs, with the film still strained.", "shortest_distance_across_A": "The shortest distance between an atom of the substrate and one of the film.", "contact_potential_eV": "The film's work function less the substrate's, on the bare faces that join."}, "search": ["the learned potential PET-MAD, with D3's dispersion, relaxed 32 placings of 2 pairs of endings, and has a work of separation of 2.74 J/m² for this one", "TiRe ends, before relaxing and in one cell of its face, in Re, Ti at 1.5 Å", "ZrS ends, before relaxing and in one cell of its face, in S, Zr at 0.6 Å, Zr at 2.7 Å"], "other_endings": ["in the same DFT with TiRe ending in Ti, Re at 1.5 Å, which ranks 1.06 J/m² behind: contact potential +0.17 eV and work of separation 1.92 J/m², with a bare work function of 3.43 eV for TiRe and S–Ti nearest across (its joined cell's furthest atom, of S, moved 0.69 Å)"], "bonding": "shortest distance across 2.26 Å (S–Re, the film's atom first); contacts within 1.17 times their covalent radii and 0.7 Å of both atoms' shortest: S–Re 18.8 per nm² at 2.26–2.38 Å, S–Ti 2.1 per nm² at 2.60 Å, Zr–Re 8.3 per nm² at 2.78 Å", "structure": {"cell_A": [[3.097, 6.194, 0.0], [-6.194, 3.097, 0.0], [0.0, 0.0, 40.96]], "symbols": "Ti Re Ti Re Ti Re Ti Re Ti Re Ti Re Ti Re Ti Re Ti Re Ti Re Ti Re Ti Re Ti Re Ti Re Ti Re Ti Re Ti Re Ti Re Ti Re Ti Re S Zr Zr S S Zr Zr S S Zr Zr S S Zr Zr S S Zr Zr S S Zr Zr S S Zr Zr S S Zr Zr S S Zr Zr S S Zr Zr S S Zr Zr S S Zr Zr S", "substrate_atoms": 40, "positions_from_the_learned_potential_A": [[-3.09, 3.1, 6.56], [-1.55, 4.65, 7.92], [-3.09, 3.1, 9.57], [-1.55, 4.65, 11.09], [-3.1, 3.1, 12.62], [-1.55, 4.67, 14.19], [-3.09, 3.1, 15.63], [-1.68, 4.72, 17.26], [-3.09, 6.19, 6.56], [-1.55, 7.74, 7.92], [-3.09, 6.2, 9.57], [-1.55, 7.74, 11.09], [-3.1, 6.19, 12.64], [-1.54, 7.72, 14.19], [-3.14, 6.19, 15.75], [-1.41, 7.67, 17.27], [-6.19, 3.1, 6.56], [-4.65, 4.65, 7.92], [-6.19, 3.1, 9.57], [-4.64, 4.65, 11.09], [-3.09, 9.29, 12.64], [-4.67, 4.64, 14.19], [-3.09, 9.24, 15.75], [-4.71, 4.51, 17.26], [0.0, 3.1, 6.56], [1.55, 4.65, 7.92], [0.0, 3.1, 9.57], [1.55, 4.65, 11.09], [0.0, 3.1, 12.64], [1.55, 4.64, 14.2], [0.0, 3.15, 15.75], [1.56, 4.64, 17.28], [0.0, 6.19, 6.56], [-1.55, 1.55, 7.92], [0.0, 6.2, 9.57], [-1.55, 1.55, 11.09], [0.01, 6.2, 12.64], [-1.52, 1.55, 14.19], [0.06, 6.2, 15.75], [-1.47, 1.68, 17.27], [-0.77, 3.87, 34.4], [-1.55, 6.19, 33.59], [-0.77, 3.87, 31.68], [-1.54, 6.19, 30.86], [-0.77, 3.87, 28.46], [-1.55, 6.19, 27.71], [-0.77, 3.87, 25.7], [-1.55, 6.2, 24.94], [-0.8, 3.87, 22.6], [-1.55, 6.2, 21.75], [-0.8, 3.79, 19.71], [-1.54, 6.2, 19.1], [0.77, 6.97, 34.4], [-3.1, 3.1, 33.59], [0.78, 6.97, 31.68], [-3.09, 3.1, 30.86], [0.78, 6.97, 28.46], [-3.09, 3.1, 27.71], [0.78, 6.97, 25.7], [-3.09, 3.1, 24.94], [0.77, 6.99, 22.6], [-3.1, 3.1, 21.81], [0.69, 6.99, 19.72], [-3.09, 3.1, 18.29], [-3.87, 5.42, 34.4], [1.55, 4.64, 33.59], [-3.87, 5.42, 31.68], [1.55, 4.64, 30.86], [-3.87, 5.42, 28.46], [1.55, 4.65, 27.71], [-3.87, 5.42, 25.7], [1.55, 4.65, 24.94], [-3.86, 5.4, 22.6], [1.55, 4.65, 22.03], [-3.79, 5.4, 19.71], [1.55, 4.65, 19.57], [-2.32, 8.51, 34.4], [0.0, 1.55, 33.59], [-2.32, 8.52, 31.68], [0.0, 1.55, 30.86], [-2.32, 8.52, 28.46], [0.0, 1.55, 27.71], [-2.32, 8.52, 25.7], [0.0, 1.55, 24.94], [-2.3, 8.52, 22.6], [0.0, 1.55, 21.75], [-2.3, 8.6, 19.71], [0.0, 1.55, 19.1]], "relaxed_positions_A": [[-3.09, 3.1, 6.56], [-1.55, 4.65, 7.92], [-3.09, 3.1, 9.57], [-1.55, 4.65, 11.09], [-3.1, 3.1, 12.63], [-1.55, 4.65, 14.2], [-3.1, 3.1, 15.67], [-1.67, 4.74, 17.3], [-3.09, 6.19, 6.56], [-1.55, 7.74, 7.92], [-3.09, 6.2, 9.57], [-1.55, 7.74, 11.09], [-3.09, 6.19, 12.65], [-1.54, 7.73, 14.2], [-3.15, 6.2, 15.75], [-1.43, 7.65, 17.3], [-6.19, 3.1, 6.56], [-4.65, 4.65, 7.92], [-6.19, 3.1, 9.57], [-4.64, 4.65, 11.09], [-3.1, 9.29, 12.65], [-4.65, 4.64, 14.2], [-3.1, 9.24, 15.75], [-4.74, 4.53, 17.3], [0.0, 3.1, 6.56], [1.55, 4.65, 7.92], [0.0, 3.1, 9.57], [1.55, 4.65, 11.09], [-0.0, 3.09, 12.65], [1.55, 4.65, 14.19], [0.0, 3.15, 15.75], [1.55, 4.65, 17.28], [0.0, 6.19, 6.56], [-1.55, 1.55, 7.92], [0.0, 6.2, 9.57], [-1.55, 1.55, 11.09], [-0.0, 6.19, 12.65], [-1.54, 1.55, 14.2], [0.05, 6.19, 15.75], [-1.46, 1.67, 17.3], [-0.78, 3.87, 34.36], [-1.55, 6.19, 33.55], [-0.77, 3.87, 31.64], [-1.55, 6.19, 30.82], [-0.77, 3.87, 28.42], [-1.55, 6.19, 27.66], [-0.77, 3.87, 25.66], [-1.55, 6.19, 24.9], [-0.77, 3.87, 22.7], [-1.55, 6.19, 21.92], [-0.81, 3.79, 19.77], [-1.55, 6.19, 19.13], [0.77, 6.96, 34.36], [-3.1, 3.09, 33.55], [0.78, 6.96, 31.64], [-3.1, 3.09, 30.82], [0.77, 6.97, 28.42], [-3.1, 3.1, 27.66], [0.77, 6.97, 25.66], [-3.1, 3.1, 24.9], [0.78, 6.97, 22.7], [-3.1, 3.1, 22.04], [0.69, 7.01, 19.77], [-3.1, 3.1, 18.27], [-3.87, 5.42, 34.36], [1.55, 4.64, 33.55], [-3.87, 5.42, 31.64], [1.55, 4.64, 30.82], [-3.87, 5.42, 28.42], [1.55, 4.64, 27.66], [-3.87, 5.42, 25.66], [1.55, 4.65, 24.9], [-3.87, 5.42, 22.7], [1.55, 4.65, 22.02], [-3.79, 5.38, 19.77], [1.55, 4.65, 19.54], [-2.33, 8.51, 34.36], [-0.0, 1.54, 33.55], [-2.32, 8.51, 31.64], [0.0, 1.54, 30.82], [-2.32, 8.51, 28.42], [-0.0, 1.55, 27.66], [-2.32, 8.52, 25.66], [0.0, 1.55, 24.9], [-2.32, 8.52, 22.7], [0.0, 1.55, 21.92], [-2.28, 8.6, 19.77], [0.0, 1.55, 19.13]], "largest_force_eV_per_A": 0.073}, "run_times": ["structure search with the learned potential PET-MAD and D3 (88 atoms): 123 s on 16 vCPUs (AMD EPYC).", "r²SCAN+rVV10 relaxation of a slab in our DFT code, 5 runs (40 to 88 atoms): 39 to 283 s each on 16 vCPUs (AMD EPYC, Intel Xeon).", "r²SCAN+rVV10 single point of a slab in our DFT code, 5 runs (40 to 88 atoms): 39 to 349 s each on 16 vCPUs (AMD EPYC, Intel Xeon)."]}